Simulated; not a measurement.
{"formula": "Fr2ZrS3", "space_group": "Cmcm", "property": "refractive index and optical absorption", "method": {"name": "r²SCAN+rVV10 by independent particles, moved to HSE06's gap, without excitons, local fields, phonons or spin–orbit coupling", "program": "dft", "known_error": "In our tests on 54 crystals with direct gaps over 1.2 eV, it missed the refractive index measured below the gap by 3% on average, while Abbe numbers were about a quarter too high, and absorption near the edge was often only half the measured."}, "notes": ["The onsets share the error of HSE06's gap. In our tests on 150 semiconductors to which it gave 1 to 4 eV, HSE06 missed the measured gap by 0.3 eV on average, and was up to about 1 eV too narrow in ionic ones.", "Coordinates of k are in the reciprocal axes of the conventional cell.", "The remaining notes are on the crystal's structure and ground state.", "Nearly all the compounds of Fr from which the hull is built are copies of like elements' compounds, so a missing competing phase is likelier than usual.", "The gap in r²SCAN+rVV10 is typically 20 to 30% too narrow, by our tests."], "structure": {"cell": {"a": 12.953, "b": 9.289, "c": 6.865}, "sites": [["Fr", "8g", 0.1563, 0.1584, 0.25], ["Zr", "4c", 0, 0.581, 0.25], ["S", "4c", 0, 0.8355, 0.25], ["S", "8e", 0.3685, 0, 0]], "relaxed_in": "r²SCAN+rVV10", "starting_structure": "a guess, made by putting other elements into another crystal's structure, with its cell estimated from like compounds, by learned potentials and a fit to DFT's volumes"}, "values": {"refractive_index_at_long_wavelengths": 2.13, "electronic_permittivity": 4.54, "refractive_index_at_589_nm": 2.26, "refractive_index_at_589_nm_by_polarisation": {"along a": 2.17, "along b": 2.22, "along c": 2.37}, "birefringence_at_long_wavelengths": 0.109, "birefringence_at_589_nm": 0.204, "abbe_number": 8.7, "onset_of_direct_absorption_at_1_per_μm_eV": 2.77, "onset_above_band_gap_eV": 0.01, "onset_of_direct_absorption_at_10_per_μm_eV": 2.88, "direct_absorption_at_589_nm_per_μm": 0, "efficiency_of_an_ideal_solar_cell_0.5_μm_thick_by_direct_absorption_percent": 7.5}, "ground_state": {"method": "r²SCAN+rVV10", "program": "dft", "energy_above_hull_meV_per_atom": 0, "magnetic_order": "none"}, "notes_on_the_results": {"notes": ["Every transition is moved up by 0.59 eV, which makes the least direct gap 2.76 eV, as in HSE06. That is also its band gap.", "The transition across r²SCAN+rVV10's least direct gap, at the zone-boundary point k = (1, 0, 0), is allowed: its Kane energy 2|p|²/m is 1.18 eV, as a mean over polarisations (0.00 along a, 0.00 along b and 3.5 along c).", "Some polarisation reaches 1 per μm at 2.76 eV, and at 4.02 eV all of them do, a spread of 1.26 eV. By axis, it is first reached at 3.27 eV along a, 4.02 eV along b and 2.76 eV along c.", "Up to 10 eV, the mean ε₂, smoothed by 0.1 eV, has peaks of 1.5 at 3.0 eV, 6.2 at 4.8 eV and 5.5 at 6.6 eV.", "Sunlight (AM1.5G) offers 3.4 mA/cm² above the band gap of 2.76 eV, of which a film 500 nm thick on a mirror, with no reflection at its front, absorbs 3.3. With only the radiative loss of a perfect absorber with that gap, a film's efficiency would be 7.5%."]}, "run_times": {"this_property": ["HSE06 single point with band energies (12 atoms, 36 k-points, bands at 3 k-points): 24 s on 32 vCPUs (Intel Xeon).", "r²SCAN+rVV10 single point with independent-particle optics, 2 runs (12 atoms, 36 k-points): 46 s (1 k-point for the optics, 35 empty bands) and 8.1 min (81 empty bands, k·p interpolation between the k-points) on 4 vCPUs (Intel Xeon).", "Together these used 48 vCPU-minutes."]}}